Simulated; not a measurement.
{"material": "amorphous SiO₂/largely crystalline HfO₂ with an oxide layer of 50% Ce and 50% Nb", "family": "dipole layers between amorphous silica and largely crystalline hafnia", "design": {"dopant": "Nb", "codopant": "Ce", "share": 50}, "added_cations_1e14_per_cm2": {"Ce": 3.63, "Nb": 3.63}, "method": "Learned potentials made this structure. NEP89 quenched the two films, and PET-MAD relaxed them, and then, with every mass set to 25 u, melted the middle of the stack at 5000 K, held it at 3200 K for 4.5 ps, cooled it to 1400 K in 9 ps and then to 100 K, and relaxed it. r²SCAN at 500 eV (PAW, Γ point, dipole correction) then relaxed it for up to 12 steps, towards 0.12 eV/Å. Atoms tagged 0 stayed where the potentials put them, and those tagged 2 moved as one body. The undoped stacks' and crystalline oxides' values were calculated beforehand in the DFT code, with the same PAW files. A threshold shift is the vacuum step of a blank, which is the same stack with a layer of HfO₂, less this stack's.", "check_against_measurements": "This method missed its check: for six elements, differences between mean shifts were 0.32 V off, where 0.25 was allowed and predicting no change gives 0.44. That supports a large change's direction, and not its size. The other quantities are unchecked. No measured shift was compared for Ce. No measured shift was compared for Nb.", "limits": "There is no silicon channel, gate metal or fixed charge, and the layer was put at the interface by hand. The potentials have no explicit long-range electrostatics. PET-MAD's energies favour large dipoles more than r²SCAN's do, so it probably exaggerates differences between layers. The slab's free faces can set its gap. The melt's height is fixed by an assumed volume for each oxide, which the added thickness mostly repeats.", "note": "This is one small glass. Its step scatters from glass to glass by 0.6 to 1.2 V, depending on the layer, so only the mean of many is a prediction. A state's shares are as the DFT code divides it among the atoms, and another division would give other shares.", "zero_of_the_shifts": "The blank only adds HfO₂ to HfO₂, which should shift nothing, yet its vacuum step lies 0.26 ± 0.05 V from that of the stack with no layer, for an unknown cause. So the zero of these shifts is unsure by about that much, and those from the blank were mostly more negative than the measured ones.", "threshold_shift_of_all_cells_V": {"mean": -0.477, "standard_error": 0.052, "cells": 123, "mean_from_the_stack_with_no_layer": -0.204}, "r2SCAN": {"vacuum_step_hafnia_less_silica_eV": -1.309, "slab_gap_eV": 1.685, "highest_filled_state_shares": {"O": 0.95, "Si": 0.0, "Hf": 0.04, "Ce": 0.0, "Nb": 0.01}, "lowest_empty_state_shares": {"O": 0.04, "Si": 0.0, "Hf": 0.0, "Ce": 0.96, "Nb": 0.0}, "threshold_shift_V": -0.119, "largest_force_left_eV_per_angstrom": 0.105, "dopants": {"Ce": {"effective_coordination_number": 4.05, "oxygen_bond_angstrom": 2.155, "share_of_its_oxygens_on_Si": 0.62, "share_of_its_oxygens_on_Hf": 0.38}, "Nb": {"effective_coordination_number": 4.67, "oxygen_bond_angstrom": 1.926, "share_of_its_oxygens_on_Si": 0.17, "share_of_its_oxygens_on_Hf": 0.61}}, "Si_O_Si_bridges": 39, "oxygens_on_one_Si": 18, "O_O_bonds": 0}, "structure_from_the_learned_potentials": {"cell_angstrom": [10.5, 10.5, 30.0], "elements": "O Si Si Si O O O Si O O O Si Si O Si O Si Si Si O Si O O Si O O O Si Si O O O O O Si O O Si O O Si O O O O Si O O Si O O O O Si O Si O O O Si Si O O Si O O O O O O O O O O O O O O O Hf O O O Hf O O O Hf O O Hf O Hf O O O O Hf O O O Hf O O Hf O O Hf Hf Hf O O O Hf O Hf O O O O O Hf Hf Hf Hf O O O Hf Hf O O Hf O O O Hf Hf Hf O Hf O O O Ce O O O O O O O O O O Nb O Nb Ce O O O O Nb O Nb Ce O Ce O", "tags": "00111100000110111001000110100110001110100111110011010100111110001101111012212111111212121221211121122221122121122121221212122111122212221121222111111111111111111111111111", "positions_angstrom": [[3.377, 3.662, 6.068], [4.443, 4.417, 7.052], [7.288, 6.77, 9.104], [9.344, 3.687, 14.284], [8.399, 1.131, 12.564], [0.552, 10.21, 16.189], [4.053, 10.207, 8.517], [3.452, 9.07, 7.514], [10.32, 10.194, 5.882], [0.429, 7.787, 7.165], [9.6, 4.135, 7.379], [3.978, 9.914, 12.269], [5.107, 0.023, 9.668], [0.727, 4.237, 5.424], [6.418, 2.448, 16.711], [5.029, 1.643, 9.898], [3.316, 8.078, 14.567], [1.226, 7.245, 8.513], [0.24, 4.218, 8.498], [2.011, 8.036, 15.578], [5.361, 7.169, 6.996], [0.87, 9.965, 8.336], [9.397, 2.346, 5.391], [7.884, 9.49, 9.924], [0.813, 1.275, 10.165], [4.699, 8.564, 6.61], [3.66, 6.466, 14.536], [9.644, 3.925, 5.792], [10.428, 0.563, 9.012], [3.102, 8.791, 13.09], [9.128, 10.463, 9.69], [4.219, 6.012, 6.929], [7.773, 5.666, 8.024], [6.551, 6.678, 6.004], [1.944, 1.656, 11.26], [9.91, 4.102, 12.804], [10.16, 3.89, 9.998], [0.819, 9.331, 6.836], [7.951, 9.674, 14.152], [2.749, 7.837, 8.351], [1.814, 3.294, 6.271], [8.279, 8.033, 9.306], [2.914, 0.432, 11.62], [1.742, 5.2, 17.252], [6.286, 5.414, 12.879], [1.314, 2.373, 14.246], [6.019, 4.172, 6.659], [0.948, 5.666, 8.609], [8.628, 10.039, 12.683], [6.613, 10.165, 9.205], [9.992, 1.498, 7.758], [10.183, 2.309, 14.644], [1.41, 1.772, 5.86], [4.291, 3.11, 9.954], [2.364, 9.515, 6.386], [7.235, 5.285, 6.514], [1.036, 6.7, 13.224], [2.838, 2.877, 10.637], [9.414, 6.098, 11.272], [9.366, 4.488, 11.32], [6.504, 4.89, 11.388], [4.112, 3.984, 8.576], [5.928, 7.349, 8.524], [10.37, 1.303, 6.177], [7.823, 3.914, 11.29], [1.298, 1.988, 12.682], [1.483, 3.366, 7.869], [7.697, 9.336, 11.517], [4.798, 9.532, 10.913], [0.838, 7.804, 9.988], [2.179, 1.583, 15.344], [8.346, 4.826, 5.398], [3.677, 4.539, 19.433], [3.369, 5.343, 22.792], [10.368, 0.092, 22.789], [6.682, 0.133, 19.895], [6.868, 7.87, 22.602], [5.404, 3.621, 16.282], [1.487, 4.007, 20.38], [3.064, 8.103, 20.585], [3.137, 7.129, 18.789], [1.518, 1.372, 20.971], [4.763, 9.186, 20.33], [10.369, 3.869, 24.177], [8.404, 6.002, 17.719], [8.617, 2.575, 24.549], [5.062, 3.2, 13.708], [1.618, 1.206, 23.071], [3.15, 1.844, 18.596], [5.118, 7.828, 24.557], [3.369, 3.868, 24.174], [5.771, 7.926, 12.981], [5.12, 1.205, 23.071], [0.57, 7.562, 18.49], [1.776, 6.491, 20.932], [5.806, 9.206, 17.718], [3.367, 2.616, 22.588], [7.391, 2.045, 19.736], [4.725, 1.488, 20.707], [1.622, 5.015, 24.608], [3.368, 0.09, 22.786], [8.618, 6.461, 23.089], [1.618, 2.575, 24.542], [0.219, 2.59, 17.374], [1.524, 8.873, 17.381], [8.619, 10.272, 24.605], [10.369, 5.345, 22.796], [6.855, 8.885, 20.7], [10.368, 9.125, 24.184], [10.442, 10.4, 20.425], [8.911, 6.017, 20.96], [5.119, 2.574, 24.543], [10.361, 2.62, 22.59], [1.701, 1.341, 17.267], [5.119, 5.014, 24.607], [9.218, 7.097, 19.209], [10.36, 7.872, 22.602], [8.616, 7.829, 24.564], [9.809, 4.734, 15.477], [6.867, 2.618, 22.589], [10.432, 5.297, 19.084], [8.618, 1.208, 23.074], [9.425, 4.21, 17.535], [5.121, 6.457, 23.085], [6.87, 3.867, 24.177], [8.522, 8.618, 17.487], [3.072, 9.962, 17.875], [8.962, 3.354, 19.546], [4.742, 0.252, 18.938], [3.369, 9.123, 24.18], [6.871, 5.343, 22.794], [1.62, 10.27, 24.602], [10.068, 4.291, 20.854], [5.118, 10.27, 24.603], [1.616, 7.829, 24.556], [8.62, 5.016, 24.609], [0.114, 7.577, 11.77], [3.026, 2.614, 20.438], [6.869, 9.123, 24.183], [6.383, 4.023, 19.804], [1.619, 6.458, 23.085], [6.87, 0.09, 22.789], [3.366, 7.868, 22.6], [7.012, 7.354, 19.445], [1.438, 5.738, 15.043], [4.98, 6.545, 20.961], [6.779, 1.286, 15.623], [8.934, 8.924, 20.356], [1.878, 3.897, 14.308], [5.899, 1.761, 18.11], [0.514, 0.028, 18.534], [5.613, 6.122, 17.68], [10.061, 9.332, 12.524], [5.251, 3.992, 10.909], [5.148, 0.039, 13.253], [6.124, 8.913, 14.315], [6.683, 7.386, 15.496], [6.83, 7.744, 17.391], [9.045, 0.352, 16.642], [8.471, 0.949, 18.371], [7.838, 3.145, 17.118], [7.743, 3.604, 14.31], [4.461, 8.945, 15.303], [1.955, 5.64, 19.059], [1.549, 9.265, 20.706], [5.375, 5.477, 19.436], [5.581, 5.109, 14.791], [8.805, 1.174, 21.015], [6.536, 1.966, 13.325], [6.821, 6.155, 10.485]]}, "structure_after_r2SCAN": {"cell_angstrom": [10.5, 10.5, 30.0], "elements": "O Si Si Si O O O Si O O O Si Si O Si O Si Si Si O Si O O Si O O O Si Si O O O O O Si O O Si O O Si O O O O Si O O Si O O O O Si O Si O O O Si Si O O Si O O O O O O O O O O O O O O O Hf O O O Hf O O O Hf O O Hf O Hf O O O O Hf O O O Hf O O Hf O O Hf Hf Hf O O O Hf O Hf O O O O O Hf Hf Hf Hf O O O Hf Hf O O Hf O O O Hf Hf Hf O Hf O O O Ce O O O O O O O O O O Nb O Nb Ce O O O O Nb O Nb Ce O Ce O", "tags": "00111100000110111001000110100110001110100111110011010100111110001101111012212111111212121221211121122221122121122121221212122111122212221121222111111111111111111111111111", "positions_angstrom": [[3.377, 3.662, 6.068], [4.443, 4.417, 7.052], [7.28, 6.757, 9.107], [9.337, 3.575, 14.242], [8.465, 1.111, 12.562], [0.546, 10.104, 16.141], [4.053, 10.207, 8.517], [3.452, 9.07, 7.514], [10.32, 10.194, 5.882], [0.429, 7.787, 7.165], [9.6, 4.135, 7.379], [3.968, 9.844, 12.208], [5.13, 0.03, 9.638], [0.727, 4.237, 5.424], [6.42, 2.425, 16.661], [5.056, 1.646, 9.888], [3.268, 7.964, 14.458], [1.226, 7.245, 8.513], [0.24, 4.218, 8.498], [1.982, 7.935, 15.493], [5.361, 7.169, 6.996], [0.87, 9.965, 8.336], [9.397, 2.346, 5.391], [7.877, 9.492, 9.893], [0.806, 1.263, 10.168], [4.699, 8.564, 6.61], [3.601, 6.356, 14.41], [9.644, 3.925, 5.792], [10.428, 0.563, 9.012], [3.083, 8.697, 12.989], [9.135, 10.45, 9.694], [4.219, 6.012, 6.929], [7.773, 5.666, 8.024], [6.551, 6.678, 6.004], [1.959, 1.612, 11.239], [9.898, 4.016, 12.769], [10.181, 3.843, 9.986], [0.819, 9.331, 6.836], [7.871, 9.665, 14.106], [2.749, 7.837, 8.351], [1.814, 3.294, 6.271], [8.278, 8.018, 9.326], [2.909, 0.359, 11.551], [1.622, 5.251, 17.172], [6.434, 5.355, 12.867], [1.342, 2.288, 14.242], [6.019, 4.172, 6.659], [0.948, 5.666, 8.609], [8.604, 10.012, 12.657], [6.629, 10.176, 9.146], [9.992, 1.498, 7.758], [10.212, 2.231, 14.628], [1.41, 1.772, 5.86], [4.296, 3.106, 9.948], [2.364, 9.515, 6.386], [7.235, 5.285, 6.514], [1.042, 6.641, 13.105], [2.85, 2.835, 10.63], [9.379, 6.024, 11.244], [9.355, 4.41, 11.286], [6.529, 4.833, 11.36], [4.112, 3.984, 8.576], [5.928, 7.349, 8.524], [10.37, 1.303, 6.177], [7.82, 3.832, 11.205], [1.339, 1.92, 12.678], [1.483, 3.366, 7.869], [7.641, 9.376, 11.487], [4.845, 9.521, 10.878], [0.823, 7.808, 9.978], [2.192, 1.464, 15.321], [8.346, 4.826, 5.398], [3.613, 4.607, 19.314], [3.294, 5.395, 22.703], [10.293, 0.144, 22.7], [6.64, 0.164, 19.815], [6.793, 7.923, 22.513], [5.361, 3.541, 16.189], [1.44, 4.065, 20.306], [3.004, 8.159, 20.498], [2.995, 7.249, 18.649], [1.44, 1.435, 20.872], [4.726, 9.204, 20.241], [10.294, 3.921, 24.088], [8.35, 5.992, 17.654], [8.542, 2.628, 24.46], [5.093, 3.166, 13.576], [1.543, 1.258, 22.982], [3.12, 1.858, 18.532], [5.043, 7.88, 24.468], [3.294, 3.92, 24.085], [5.731, 7.818, 12.878], [5.045, 1.257, 22.982], [0.491, 7.564, 18.416], [1.719, 6.551, 20.834], [5.81, 9.208, 17.599], [3.292, 2.669, 22.499], [7.376, 2.067, 19.624], [4.65, 1.511, 20.651], [1.547, 5.068, 24.519], [3.293, 0.142, 22.697], [8.543, 6.513, 23.0], [1.543, 2.627, 24.453], [0.269, 2.636, 17.363], [1.589, 8.785, 17.329], [8.544, 10.324, 24.516], [10.294, 5.397, 22.707], [6.81, 8.914, 20.608], [10.292, 9.177, 24.095], [10.376, 10.436, 20.336], [8.831, 6.033, 20.884], [5.044, 2.626, 24.454], [10.286, 2.673, 22.501], [1.664, 1.293, 17.244], [5.044, 5.067, 24.518], [9.148, 7.104, 19.133], [10.284, 7.924, 22.514], [8.541, 7.881, 24.475], [9.773, 4.66, 15.41], [6.792, 2.671, 22.5], [10.367, 5.326, 19.04], [8.543, 1.261, 22.985], [9.416, 4.192, 17.493], [5.046, 6.509, 22.996], [6.795, 3.92, 24.088], [8.484, 8.584, 17.398], [3.064, 9.967, 17.828], [8.937, 3.376, 19.492], [4.7, 0.295, 18.888], [3.294, 9.176, 24.092], [6.796, 5.396, 22.705], [1.545, 10.323, 24.513], [10.024, 4.317, 20.808], [5.042, 10.323, 24.514], [1.541, 7.881, 24.467], [8.545, 5.069, 24.52], [0.055, 7.515, 11.718], [2.963, 2.661, 20.35], [6.794, 9.175, 24.094], [6.325, 4.04, 19.716], [1.544, 6.51, 22.996], [6.794, 0.143, 22.7], [3.291, 7.921, 22.511], [6.93, 7.353, 19.358], [1.361, 5.672, 14.946], [4.891, 6.567, 20.862], [6.776, 1.227, 15.616], [8.869, 8.944, 20.25], [1.92, 3.804, 14.335], [5.875, 1.768, 18.055], [0.479, -0.007, 18.449], [5.518, 6.128, 17.574], [10.002, 9.239, 12.542], [5.224, 4.014, 10.902], [5.094, -0.052, 13.247], [6.084, 8.789, 14.223], [6.688, 7.311, 15.403], [6.756, 7.692, 17.302], [9.018, 0.149, 16.603], [8.484, 0.967, 18.293], [7.799, 3.166, 17.09], [7.744, 3.446, 14.286], [4.424, 8.788, 15.219], [1.861, 5.695, 18.972], [1.495, 9.32, 20.645], [5.336, 5.5, 19.352], [5.499, 5.011, 14.678], [8.749, 1.2, 20.933], [6.548, 1.817, 13.365], [6.813, 6.115, 10.471]]}, "run_times": ["melt and quench of 2 cells with the learned potential PET-MAD, 64 runs (170 atoms): 2,594 to 6,460 s each on 4 vCPUs (AMD EPYC, Intel Xeon).", "r²SCAN relaxation, 128 runs (170 atoms): 470 to 13,228 s each on 16 vCPUs (AMD EPYC, Intel Xeon).", "HSE06 single point, 4 runs (170 atoms): 803 to 1,091 s each on 16 vCPUs (AMD EPYC)."]}